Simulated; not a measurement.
{"material": "amorphous Al₆₀Ca₄₀ oxide", "family": "silicate glasses and oxynitrides", "design": {"base": "Al", "second": "Ca", "second_percent": 40, "third": null, "third_percent": 0, "fourth": null, "fourth_percent": 0, "nitrogen": 0}, "nominal_atomic_percent": {"Al": 26.09, "Ca": 17.39, "O": 56.52}, "method": "One cell of this glass, which learned potentials quenched from the melt and DFT then relaxed. One cell's values scatter about the glass's. Springs kept the hot anions from pairing. So fast a quench leaves more disorder than a real glass has, and the composition may really crystallise or unmix. VASP then calculated the cells in r²SCAN+rVV10 at one k-point, without spin. A cell counts as relaxed if no force is over 0.15 eV/Å. A learned potential proposes how the ions follow a strain or a field, and directions in which it slides are pinned. That can leave one cell's modulus a fifth too high. The moduli are Voigt's averages, an upper bound. Neighbours are counted within 1.32 times the cation's usual distance to its three nearest anions, and their means are over the cations. The mean bond length averages each kind of bond's median. The formation energy is from the elements' crystals and molecules, whose runs had their own cutoff and k-meshes, with no correction. The electrons' responses are plain r²SCAN's. The spectrum is of independent electrons on a finer mesh, with the empty bands raised by HSE06's shift. Tauc's line is fitted where α is 30,000 to 200,000 per cm, and no gap is given where it ends well below the cells' lowest transitions. The index is at 633 nm, from ε∞ in a finite field, with that spectrum's dispersion.", "check_against_measurements": {"summary": "Against measurements on dense films and bulk glasses of oxides and oxynitrides, this method's mean error, and its root-mean-square error in a change, were: density 1% low and 5% (45 cases); Young's modulus 18% low and 21% (29 cases); index 1% high and 3% (34 cases); dielectric constant κ 3% low and 37% (76 cases); Tauc gap 13% low and 23% (31 cases, and 1 with no value). Over amorphous materials of all sorts, they were 1% high and 2% for 50 bond lengths, and 1% high and 13% for 53 coordination numbers. No formation energy or thermal conductivity was compared.", "properties": {"density": {"bar": "met", "least_change_taken_as_resolved": "12%"}, "Young's modulus": {"bar": "missed, with an error in a change of 21% (23% among films), against a bar of 11% and 64% for predicting no change", "least_change_taken_as_resolved": "26%"}, "refractive index": {"bar": "missed, with an error in a change of 4.1% among films, against a bar of 3.5% and 19% for predicting no change", "least_change_taken_as_resolved": "7%"}, "dielectric constant κ": {"bar": "missed, with an error in a change of 37% (45% among films), against a bar of 15% and 90% for predicting no change", "least_change_taken_as_resolved": "45%"}, "Tauc gap": {"bar": "missed, with an error in a change of 23%, against a bar of 9% and 39% for predicting no change", "least_change_taken_as_resolved": "26%"}, "mean bond length": {"bar": "missed, with an error in a change of 2.7% among films, against a bar of 2% and 22% for predicting no change", "least_change_taken_as_resolved": "4%"}, "mean coordination number": {"bar": "missed, with an error in a change of 13% (15% among films), against a bar of 10% and 69% for predicting no change", "least_change_taken_as_resolved": "17%"}}}, "atoms_in_the_cell": {"Al": 26, "Ca": 17, "O": 56}, "density_g_per_cm3": 2.976, "youngs_modulus_gpa": 90.972, "mean_coordination": 4.837, "mean_bond_length_angstrom": 2.075, "formation_energy_ev_per_atom": -3.275, "static_dielectric_constant": 10.871, "refractive_index": 1.702, "tauc_gap_ev": 5.189, "bulk_modulus_gpa": 83.431, "shear_modulus_gpa": 34.504, "electronic_dielectric_constant": 2.84, "hse06_gap_between_levels_at_gamma_ev": 4.891, "failures": [], "structure_from_the_learned_potential": {"cubic_cell_side_angstrom": 10.833, "positions_angstrom": {"Al": [[5.245, 5.217, 6.868], [8.366, 9.507, 7.964], [5.456, 3.781, 1.08], [6.042, 4.053, 4.093], [0.007, 5.512, 10.177], [1.546, 1.875, 8.779], [10.123, 5.468, 5.25], [6.479, 8.137, 1.798], [10.653, 3.897, 7.842], [4.054, 7.894, 6.159], [4.462, 9.45, 3.678], [2.496, 5.481, 5.246], [0.683, 4.67, 2.595], [4.724, 1.58, 3.083], [6.329, 10.05, 10.34], [9.068, 1.47, 7.52], [3.602, 8.836, 0.71], [1.438, 7.154, 0.753], [0.772, 0.231, 6.293], [7.938, 3.428, 6.011], [9.349, 10.146, 5.246], [9.056, 6.763, 7.612], [0.623, 9.638, 1.663], [2.03, 0.393, 3.554], [6.954, 1.781, 0.626], [8.606, 10.43, 1.863]], "Ca": [[1.249, 8.053, 4.32], [3.589, 10.441, 8.365], [6.907, 7.399, 5.263], [3.232, 2.448, 6.067], [2.229, 2.39, 0.859], [5.592, 2.383, 8.436], [9.934, 2.735, 0.052], [7.643, 4.587, 9.173], [5.603, 7.165, 9.275], [8.121, 5.588, 2.154], [8.674, 7.672, 10.431], [6.202, 0.27, 5.634], [3.881, 5.916, 2.421], [3.132, 4.506, 9.466], [0.968, 7.583, 7.643], [9.733, 1.958, 3.517], [0.129, 10.159, 9.666]], "O": [[9.673, 3.979, 6.153], [6.697, 7.01, 0.501], [7.409, 7.551, 3.105], [7.11, 9.141, 9.104], [0.791, 7.964, 2.172], [5.569, 2.081, 1.657], [9.861, 9.653, 0.849], [1.01, 5.47, 1.035], [2.918, 8.547, 7.303], [7.999, 9.581, 6.24], [8.467, 1.328, 1.387], [2.742, 9.633, 3.641], [1.816, 0.992, 5.154], [4.943, 2.709, 4.391], [1.091, 2.779, 7.326], [7.122, 9.7, 1.11], [3.821, 4.167, 0.757], [6.759, 4.187, 7.026], [5.671, 5.43, 5.053], [0.124, 9.467, 5.682], [0.71, 1.383, 10.251], [1.408, 0.204, 7.936], [2.01, 9.625, 0.52], [9.68, 8.338, 8.21], [4.663, 0.966, 7.041], [0.248, 3.057, 2.065], [10.135, 5.302, 3.512], [9.245, 5.327, 0.051], [5.107, 8.95, 5.217], [9.152, 0.107, 8.558], [3.464, 4.697, 6.503], [3.223, 7.035, 4.834], [0.892, 6.06, 5.798], [5.134, 4.889, 8.741], [9.32, 2.896, 8.548], [4.735, 8.515, 2.16], [0.51, 0.147, 2.753], [3.063, 1.435, 2.644], [10.275, 5.636, 8.237], [8.788, 10.528, 3.629], [0.793, 4.05, 9.557], [9.952, 0.911, 6.004], [5.392, 0.067, 3.524], [6.896, 3.46, 0.083], [5.252, 7.003, 7.047], [3.213, 2.203, 9.235], [7.595, 1.797, 6.664], [2.152, 4.844, 3.616], [7.715, 3.459, 4.263], [5.925, 4.744, 2.454], [6.425, 0.91, 10.057], [7.676, 6.635, 8.578], [9.009, 6.671, 5.881], [4.683, 9.418, 10.293], [3.178, 7.141, 0.513], [0.582, 7.237, 10.044]]}}, "structure_relaxed_by_dft": {"cubic_cell_side_angstrom": 10.834, "positions_angstrom": {"Al": [[5.26, 5.224, 6.872], [8.379, 9.507, 7.972], [5.456, 3.799, 1.064], [6.032, 4.07, 4.086], [0.013, 5.502, 10.196], [1.544, 1.879, 8.77], [10.122, 5.458, 5.25], [6.488, 8.135, 1.803], [10.647, 3.897, 7.842], [4.056, 7.893, 6.158], [4.458, 9.457, 3.676], [2.498, 5.473, 5.25], [0.683, 4.658, 2.597], [4.711, 1.598, 3.08], [6.333, 10.045, 10.348], [9.071, 1.469, 7.517], [3.608, 8.84, 0.717], [1.436, 7.154, 0.768], [0.778, 0.228, 6.284], [7.928, 3.422, 6.004], [9.35, 10.152, 5.241], [9.071, 6.769, 7.604], [0.622, 9.641, 1.664], [2.025, 0.399, 3.543], [6.947, 1.78, 0.629], [8.607, 10.432, 1.863]], "Ca": [[1.25, 8.049, 4.337], [3.585, 10.434, 8.374], [6.914, 7.411, 5.263], [3.237, 2.442, 6.077], [2.226, 2.408, 0.835], [5.578, 2.38, 8.447], [9.929, 2.729, 0.056], [7.645, 4.597, 9.173], [5.619, 7.173, 9.271], [8.125, 5.577, 2.164], [8.686, 7.655, 10.428], [6.202, 0.252, 5.641], [3.874, 5.911, 2.423], [3.131, 4.52, 9.442], [0.994, 7.535, 7.682], [9.731, 1.967, 3.507], [0.131, 10.161, 9.665]], "O": [[9.661, 3.979, 6.161], [6.707, 7.016, 0.495], [7.424, 7.544, 3.105], [7.124, 9.144, 9.115], [0.789, 7.968, 2.183], [5.571, 2.104, 1.663], [9.858, 9.645, 0.851], [1.007, 5.467, 1.044], [2.913, 8.537, 7.306], [8.006, 9.58, 6.247], [8.466, 1.328, 1.382], [2.735, 9.636, 3.637], [1.826, 0.995, 5.149], [4.92, 2.737, 4.384], [1.088, 2.789, 7.321], [7.119, 9.704, 1.119], [3.816, 4.178, 0.738], [6.747, 4.165, 7.035], [5.685, 5.445, 5.058], [0.126, 9.475, 5.667], [0.708, 1.384, 10.242], [1.414, 0.212, 7.93], [2.011, 9.625, 0.521], [9.698, 8.34, 8.21], [4.665, 0.955, 7.047], [0.245, 3.052, 2.055], [10.136, 5.282, 3.513], [9.243, 5.323, 0.056], [5.107, 8.947, 5.211], [9.158, 0.11, 8.562], [3.474, 4.698, 6.513], [3.223, 7.026, 4.837], [0.892, 6.044, 5.803], [5.143, 4.909, 8.752], [9.317, 2.895, 8.552], [4.748, 8.523, 2.161], [0.5, 0.154, 2.748], [3.053, 1.441, 2.624], [10.279, 5.634, 8.243], [8.777, 10.538, 3.629], [0.797, 4.045, 9.565], [9.96, 0.91, 6.006], [5.371, 0.086, 3.54], [6.899, 3.459, 0.075], [5.257, 7.011, 7.053], [3.214, 2.217, 9.222], [7.604, 1.787, 6.645], [2.149, 4.83, 3.622], [7.707, 3.477, 4.254], [5.916, 4.76, 2.447], [6.407, 0.907, 10.067], [7.686, 6.643, 8.567], [9.01, 6.663, 5.874], [4.688, 9.409, 10.295], [3.176, 7.148, 0.543], [0.588, 7.226, 10.054]]}}, "run_times": ["melt and quench on the learned potential PET-MAD-S 1.6 (with VASP's single points, to correct its pressure), 6 runs (99 to 101 atoms): 5,315 to 8,053 s each on 4 vCPUs (AMD EPYC, Intel Xeon).", "r²SCAN+rVV10 relaxation in VASP, 6 runs (99 to 101 atoms): 225 to 572 s each on 16 vCPUs (AMD EPYC, Intel Xeon).", "r²SCAN response to a field in VASP, 4 runs (99 to 101 atoms): 1,117 to 1,870 s each on 16 vCPUs (AMD EPYC, Intel Xeon).", "r²SCAN+rVV10 force constants in VASP, 4 runs (99 to 101 atoms): 457 to 739 s each on 16 vCPUs (AMD EPYC).", "r²SCAN+rVV10 elastic constants in VASP, 6 runs (99 to 101 atoms): 640 to 1,029 s each on 16 vCPUs (AMD EPYC, Intel Xeon).", "HSE06 levels in VASP, 4 runs (99 to 101 atoms): 104 to 206 s each on 16 vCPUs (AMD EPYC, Intel Xeon).", "r²SCAN optical spectrum in VASP, 4 runs (99 to 101 atoms): 386 to 525 s each on 16 vCPUs (AMD EPYC, Intel Xeon)."]}